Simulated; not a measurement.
{"formula": "TlPuS2", "space_group": "P6_3/mmc", "property": "magnetic ground state among collinear orders", "method": {"name": "r²SCAN+rVV10", "program": "dft", "known_error": "On compounds of Ce, Yb and the actinides in our tests, it told rightly whether a magnet has a net moment or is an antiferromagnet in 29 of 41, and gave moments to 30 of 43 that have no magnetic order."}, "notes": ["The moments are spins alone, and a site's is that within a sphere whose radius is about 0.4 of its atom's shortest bond.", "The values with spin–orbit coupling rest on a further run, with no atom moved and the spins started along c. All the others leave it out. A small change in an actinide's spin doesn't show that the coupling matters little.", "A partly filled 5f shell has several states in r²SCAN, and a calculation can end in one that is up to 0.1 eV per atom above the lowest, with another gap and another ranking of the magnetic orders.", "The moments on plutonium are the spins alone, without the orbital moment, which opposes the spin and is usually as large or larger. The real moments on plutonium, and their order, may be quite different, or they may vanish. With five 5f electrons plutonium's real moment is about 1 μB at most, and with six it is zero, so a larger spin here doesn't mean a larger real moment.", "r²SCAN puts the filled 5f levels of plutonium too high and the empty ones too low, so the real gap may be much wider than r²SCAN's."], "caution": "Some of these results are doubtful; see the notes after them.", "structure": {"cell": {"a": 4.104, "c": 14.766}, "sites": [["Tl", "2c", "1/3", "2/3", 0.25], ["Pu", "2a", 0, 0, 0], ["S", "4f", "1/3", "2/3", 0.6008]], "relaxed_in": "r²SCAN+rVV10", "starting_structure": "a calculated one from the Alexandria database"}, "values": {"magnetic_order": "antiferromagnetic", "kind_of_order_is_decided_in_this_method": false, "net_moment_μB_per_formula_unit": 0.0, "site_moments_μB": {"Pu": [4.72, -4.72], "S": [0.06, -0.06]}, "with_spin_orbit": {"sizes_of_spin_moments_μB": {"Pu": 4.54}}, "without_it_on_the_same_k_points": {"sizes_of_spin_moments_μB": {"Pu": 4.72}}, "list_of_orders_from_another_structure_or_filling": [{"order": "spins opposed in 2/3 of the Pu–Pu pairs at 4.10 Å, 1/3 at 7.11 Å and none at 7.33 Å", "energy_meV_per_magnetic_atom": -90}, {"order": "spins opposed in 2/3 of the Pu–Pu pairs at 4.10 Å, 1/3 at 7.11 Å and all at 7.33 Å", "energy_meV_per_magnetic_atom": -90}, {"order": "spins opposed in 2/3 of the Pu–Pu pairs at 4.10 Å, 2/3 at 7.11 Å and all at 7.33 Å", "energy_meV_per_magnetic_atom": -83}, {"order": "spins opposed in 2/3 of the Pu–Pu pairs at 4.10 Å, 2/3 at 7.11 Å and half at 7.33 Å", "energy_meV_per_magnetic_atom": -83}, {"order": "parallel spins", "energy_meV_per_magnetic_atom": 0}, {"order": "the ground state's order (spins opposed in none of the Pu–Pu pairs at 4.10 Å, none at 7.11 Å and all at 7.33 Å)", "energy_meV_per_magnetic_atom": 74}]}, "ground_state": {"method": "r²SCAN+rVV10", "program": "dft", "energy_above_hull_meV_per_atom": 0}, "notes_on_the_results": {"notes": ["By their coarse meshes of k-points, the list's energies can be several meV off.", "The magnetic order is undecided, since the lowest states are too close to rank with confidence. One of them has a net moment of 5.0 μB per formula unit, and the values are for another. Spins are parallel out to 7.11 Å, and opposed in all of the Pu–Pu pairs at 7.38 Å and in none at 8.21 Å. The spins form alternating (001) layers, 7.4 Å apart.", "This is the lowest state found from eight collinear starts. The list's distances and energies, per Pu, are from rougher runs with fewer k-points, on the structure to which parallel spins first relaxed. With the two compared states relaxed and with the full k-points, this state lies 0.6 meV per Pu below parallel spins. The order that is lowest in the list ends 4.9 meV per Pu above this one. The gap depends on the order: in r²SCAN+rVV10 and on the same k-points, another state, with a net moment of 5.0 μB per formula unit, has a gap that is 0.13 eV narrower. The list leaves out further states, from −82 up.", "Parallel spins gain 172 meV per Pu by a distortion that changes the crystal's symmetry, to which an opposed order led, and the comparison allows for that. Much of that gain may come from another filling of the f orbitals, and not from the atoms' moves.", "A distortion to a lower symmetry strains the crystal by up to 0.7% and shifts atoms by up to 0.02 Å, which is averaged out in the structure that is given.", "The list is from before parallel spins gained 172 meV per Pu, so its differences hold much of that gain, and aren't couplings of the spins."]}}